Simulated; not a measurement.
{"formula": "RbCrP2Se2S5", "space_group": "C2", "property": "relaxed structure and formation energy", "method": {"name": "r²SCAN+rVV10", "program": "dft"}, "notes": ["A learned potential took the relaxation's first steps, and DFT finished it. No distortion of lower symmetry was looked for, except any that an order of spins or orbitals brings, so the crystal may be unstable against one.", "The hull is built from a list of measured and predicted phases of these elements, in the same method. Most of those were relaxed by a learned potential and then loosely by DFT, which in a few left the potential's cell as it was.", "In our tests the cohesive energies of 22 transition metals missed by 0.4 eV per atom on average, and a compound carries its elements' errors in proportion.", "A label such as S1 counts that element's sites, in the structure's order.", "The formation energy is relative to bcc Rb, antiferromagnetic bcc Cr, black P (measured enthalpies usually start from red P or else from white P, which lies higher), trigonal Se and orthorhombic S₈.", "Our list of phases has no other structure of this formula, so none was compared.", "Its gap is called direct or indirect in the zone of the magnetic cell, which is twice as large as the crystal's primitive cell and folds its bands.", "Without a U, the gap in r²SCAN+rVV10 of a compound with moments on an open d shell can be several times too narrow.", "r²SCAN+rVV10 can choose the wrong magnetic order, or give one to a crystal that really has none."], "values": {"formation_energy_eV_per_atom": -0.672, "energy_above_hull_meV_per_atom": 0, "cohesive_energy_eV_per_atom": 3.62, "band_gap_eV": 2.0, "gap_is_direct": true, "least_direct_gap_eV": 2.0, "density_g_per_cm3": 3.19, "volume_Å3_per_atom": 24.47, "magnetic_order": "antiferromagnetic", "kind_of_order_is_decided_in_this_method": true, "net_moment_μB_per_formula_unit": 0.0, "dimensions_of_bonding": 3, "is_polar": true, "nearest_neighbours_Å": {"P–S": 2.02, "P–Se": 2.18, "Cr–S": 2.42, "Rb–S": 3.36}, "neighbours": {"Rb": "6 S (2 at 3.36, 2 at 3.44 and 2 at 3.67 Å) and 4 Se (2 at 3.75 and 2 at 3.84 Å) [4 more S at 4.36 to 4.43 Å]", "Cr": "4 S (2 at 2.42 and 2 at 2.44 Å) and 2 Se at 2.56 Å [CrS₄Se₂ octahedron, angles 84 to 103°]", "P": "3 S (1 at 2.02, 1 at 2.03 and 1 at 2.14 Å) and 1 Se at 2.18 Å", "Se": "1 P at 2.18 Å, 1 Cr at 2.56 Å (P–Se–Cr 82°) and 2 Rb at 3.75 and 3.84 Å", "S1": "2 P at 2.14 Å (108° apart) and 2 Rb at 3.36 Å", "S2 and S3": "1 P at 2.02 to 2.03 Å, 1 Cr at 2.42 to 2.44 Å (P–S–Cr 89 to 114°) and 1 Rb at 3.44 to 3.67 Å"}, "shortest_distances_of_other_pairs_Å": {"Rb–P": 4.08}, "lowest_mixture_of_other_formulas": [{"formula": "RbCrP2S7", "space_group": "C2", "share_of_atoms": 0.714, "formation_energy_eV_per_atom": -0.731, "structure_is_from": "OQMD"}, {"formula": "RbCrP2Se7", "space_group": "C2", "share_of_atoms": 0.286, "formation_energy_eV_per_atom": -0.526, "structure_is_from": "OQMD"}], "energy_above_that_mixture_meV_per_atom": 0}, "structure": {"cell": {"a": 8.691, "b": 9.669, "c": 6.504, "beta": 99.92}, "sites": [["Rb", "2a", 0, 0, 0], ["Cr", "2b", 0, 0.5601, 0.5], ["P", "4c", 0.2006, 0.2166, 0.5776], ["Se", "4c", 0.1877, 0.7379, 0.6963], ["S", "2b", 0, 0.0855, 0.5], ["S", "4c", 0.1475, 0.3876, 0.7283], ["S", "4c", 0.1551, 0.5904, 0.2288]], "relaxed_in": "r²SCAN+rVV10", "before_relaxation": {"source": "a calculated one from the Open Quantum Materials Database", "space_group": "C2", "cell": {"a": 8.792, "b": 9.844, "c": 6.717, "beta": 99.99}, "sites": [["Rb", "2a", 0, 0, 0], ["Cr", "2b", 0, 0.5615, 0.5], ["P", "4c", 0.2012, 0.2201, 0.5734], ["Se", "4c", 0.1844, 0.7349, 0.6937], ["S", "2b", 0, 0.0916, 0.5], ["S", "4c", 0.1511, 0.3917, 0.7168], ["S", "4c", 0.1552, 0.5939, 0.2395]]}}, "notes_on_the_results": {"notes": ["Through its 2 Se and 4 S, Cr shares edges with 2 P, and corners with 2 P. Through its 1 Se and 3 S, P shares an edge with 1 Cr, and corners with 1 Cr and 1 P (P–S–P 108°). That count leaves out Rb."], "on_the_method": {"known_error": "On compounds with a large volume per atom in our tests, it missed measured formation enthalpies by 0.06 eV per atom and volumes by 1.7% on average. Its competing phases and elements may have used any of our builds. Put on one zero, their energies agreed within 0.13 meV per atom in nine of ten, but about one magnetic run in fifty ended in another state."}}, "run_times": {"relaxation_and_ground_state": ["The learned potential PET-OMat, first guess at the structure, which DFT may not use (11 atoms): 14 s on 4 vCPUs (AMD EPYC).", "r²SCAN+rVV10 single point, 6 runs (11 atoms): from 7 s (36 k-points, light settings) to 26 s (36 k-points, spin-polarised) on 4 vCPUs (Intel Xeon), summing to 91 s.", "r²SCAN+rVV10 single point, 7 runs (spin-polarised): from 4 s (22 atoms, 18 k-points, light settings) to 49 s (22 atoms, 80 k-points) on 16 vCPUs, summing to 2.1 min.", "r²SCAN+rVV10 relaxation (11 atoms, 36 k-points, spin-polarised, 8 steps): 27 s on 16 vCPUs (Intel Xeon).", "r²SCAN+rVV10 single point with band energies, 2 runs (22 atoms, 80 k-points, spin-polarised): 43 s (bands at 32 k-points) and 95 s (bands at 70 k-points) on 16 vCPUs (Intel Xeon).", "Together these used 84 vCPU-minutes."]}}